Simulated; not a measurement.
{"step": "H2* → 2 H*", "covered_by": "H*, 14 in the cell, or 14.9 a nm²", "face": "NiAl(110)", "about": "Part of a network of reactions for the thermal atomic layer deposition of NiAl on itself. The slab was cut from the crystal at rev-vdW-DF2's lattice (a = 2.881 Å), and is 6.2 Å thick, with its lowest 50% of atoms held and Al and Ni outermost. In rev-vdW-DF2 it had the lowest surface energy of 8 endings of 5 low-index faces that aren't polar, each in its smallest cell, at chemical potentials midway between those of the film's equilibria with its two neighbouring solids. In rev-vdW-DF2's tests of this slab with Cl, CO and an adatom, a finer k-mesh than the energies' moved an energy of adsorption by up to 0.02 eV (1.2%), a wider cell (where the site was the same) by 0.01 eV (1.1%), and more held layers by 0.04 eV (2.9%), where the percentages are of those energies' mean size.", "method": "Plane-wave PAW DFT in our DFT code. rev-vdW-DF2 made the structures and vibrations, from starts that learned potentials proposed, and r²SCAN+rVV10, optB88-vdW and RPBE are single points on those structures. optB88-vdW is close kin to rev-vdW-DF2, so their agreement shows little. RPBE has no dispersion, so it binds large fragments too weakly, to the slab and to each other. A star marks what is adsorbed. Energies are electronic, with no zero-point energy unless they say so. PET-MAD ran with D3 dispersion. The slab is Al32Ni32, with its lowest 32 atoms held, in a cell of 0.94 nm² by 22.5 Å, with a dipole correction. Its k-mesh is 2×2 shifted for structures and 3×3 for energies, which are extrapolated from a Gaussian smearing of 0.2 eV. Each energy had a search for lower electronic states. rev-vdW-DF2's also tested for a magnet, and the other methods have spin only where it found one. In a bond or a structure the slab's atoms are marked (s) and the layer's (l), and z is from the slab's highest atom under the layer alone. Atoms count as bonded within 1.22 times the sum of their covalent radii plus 0.1 Å, and hollows of different stacking aren't told apart. Wavenumbers are with the slab held still, so by the reduced mass the stretch of a bond to one of its atoms is too low, by up to about half where that atom is much the lighter. The layer is held still too, so the stretch of a heavy atom's bond to one of its light atoms can be several times too low. The layer's copies are spectators, and whatever the equation names is added to them. Every structure has that same count, which stay whole on the slab but are arranged anew, and its energy is taken against the layer alone, as its own search arranged it, which needn't be the lowest way. What is added can squeeze the spectators into the rest of a small cell, which can cost more than on a wide face at this coverage. Only a metal atom that is added, bare or in a complex, may bond to spectators, and not if one of its ligands is their like. Any other bond to one counts as another species, and so as another step. Whether such a layer would form, or last at a process's temperature, isn't tested here. Each reactant and product is at its lowest found, in a cell of its own with the whole layer. But H2* was sought by landing the free molecule, so a lower form may lie behind a barrier. A path may pass through such a form, and the values still count from the given one.", "the_layer_alone_in_rev-vdW-DF2": {"copies_by_their_bonds": {"H to 1 Al and 2 Ni": 6, "H to 1 Al and 1 Ni": 4, "H to 2 Al and 1 Ni": 4}}, "search": "The learned potential PET-MAD began 18 scans and 40 guesses with the bonds half made, tried tops in 176 further arrangements of the spectators, and refined the lowest. DFT tried 3 of its lowest paths, and a lower one may exist. Moves between sites, of the spectators too, are taken to be faster than the step.", "known_errors": ["Against 15 barriers of small molecules on Ru, Rh, Ir and NiAl, derived from measurements (three are those of functionals that match molecular beams, one of them RPBE), the mean absolute error was 0.41 eV (46% of the mean size) in rev-vdW-DF2, 0.50 (55%) in r²SCAN+rVV10, 0.35 (39%) in optB88-vdW and 0.16 (18%) in RPBE. On average rev-vdW-DF2 put the 7 from the gas 0.56 eV (77%) too low, the 5 splittings on the surface 0.29 eV (31%) too low and the 3 recombinations 0.28 eV (22%) too high. In rev-vdW-DF2, 29 differences between them of over 0.2 eV (0.87 on average) were 58% off, and 86% had the right sign. So rev-vdW-DF2 missed our pass mark (0.2 eV and 25%, with differences under 50% off and 85% right in sign). RPBE met it. Trends between faces are barely tested. No measured case had a halogen, a precursor or a large ligand, or was on Mo or a silicide.", "That check is of clean faces. Among spectators only two values were checked, water's binding among O on Ru and CO's barrier to burning among O on Rh (with 0.44 of a layer, against the measured 0.5), and the mean absolute error was 0.18 eV (20% of the mean size) in rev-vdW-DF2, 0.33 (37%) in r²SCAN+rVV10, 0.18 (21%) in optB88-vdW and 0.27 (30%) in RPBE. These are too few for a pass.", "A lower arrangement may exist. A fragment that is no step's reactant has seldom had such a start.", "Of 161 random states and tops on covered faces, a search twice as long from another seed found one lower by over 0.1 eV for 29 (18%), by 1.12 eV at most, and only a higher one for 25. It found one for 1 of the 2 that had none.", "In 14 random cases with no spin in the narrower cells, VASP's r²SCAN+rVV10 gave the saddles' heights over their two ends within 0.008 eV of this program's on average (1.0% of their mean size), and 0.04 eV at worst."], "outcome": "The top is a saddle that was converged on DFT's forces, with a negative curvature along its mode. DFT relaxations from its two sides gave the structures before and after it. Those could stop at 0.05 eV/Å, so either may be a shelf and no true minimum. It's the highest point of a path of several stages, not all of which DFT followed. The reactants are still whole on both sides of this saddle, so it only changes how they're bound. A further search went on from there towards the products, and its top lies 0.02 eV lower in rev-vdW-DF2.", "top_above_the_reactants_eV": {"covered": {"rev-vdW-DF2": 0.42, "r²SCAN+rVV10": 0.37, "optB88-vdW": 0.43, "RPBE": 0.51, "range": "0.14 eV, 32% of their mean size (0.06 eV without RPBE)"}, "clean": {"rev-vdW-DF2": 0.21, "r²SCAN+rVV10": 0.01, "optB88-vdW": 0.33, "RPBE": 0.38}}, "top_above_the_free_molecule_eV": {"covered": {"rev-vdW-DF2": 0.32, "r²SCAN+rVV10": 0.27, "optB88-vdW": 0.33, "RPBE": 0.46, "range": "0.19 eV, 55% of their mean size (0.06 eV without RPBE)", "signs": "agree"}, "clean": {"rev-vdW-DF2": 0.17, "r²SCAN+rVV10": -0.03, "optB88-vdW": 0.28, "RPBE": 0.39}}, "top_above_the_products_eV": {"covered": {"rev-vdW-DF2": 0.55, "r²SCAN+rVV10": 0.71, "optB88-vdW": 0.5, "RPBE": 0.45, "range": "0.26 eV, 47% of their mean size (0.21 eV without RPBE)"}, "clean": {"rev-vdW-DF2": 0.78, "r²SCAN+rVV10": 0.87, "optB88-vdW": 0.78, "RPBE": 0.74}}, "reaction_energy_eV": {"covered": {"rev-vdW-DF2": -0.13, "r²SCAN+rVV10": -0.34, "optB88-vdW": -0.07, "RPBE": 0.05, "range": "0.39 eV, 264% of their mean size (0.27 eV without RPBE)", "signs": "differ, but only by RPBE's"}, "clean": {"rev-vdW-DF2": -0.57, "r²SCAN+rVV10": -0.86, "optB88-vdW": -0.44, "RPBE": -0.36}}, "rise_of_the_top_from_the_clean_face_eV": {"rev-vdW-DF2": 0.15, "r²SCAN+rVV10": 0.3, "optB88-vdW": 0.05, "RPBE": 0.07, "range": "0.25 eV, 175% of their mean size (0.25 eV without RPBE)", "signs": "agree"}, "rates": {"about": "By transition-state theory, at kT/h over the highest in free energy of the top and the two sides, with no tunnelling, diffusion or count of equivalent paths. Where two fragments meet, a constant is per site, and is to be multiplied by both coverages. The adsorbate's atoms vibrate harmonically on a rigid slab, with imaginary modes and those under 50 cm⁻¹ raised to that, which understates the entropy of what is loosely bound. They leave out the layer's own vibrations and the entropy of its arrangements.", "°C": [200, 300, 400], "forward": {"rev-vdW-DF2_zero_point_change_to_the_top_eV": 0.04, "rev-vdW-DF2_prefactor_over_the_top_at_300_°C_per_s": "3.2e+10", "log10_rate_constant_per_s": {"rev-vdW-DF2": [5.7, 6.5, 7.0], "r²SCAN+rVV10": [6.3, 6.9, 7.4], "optB88-vdW": [5.6, 6.4, 7.0], "RPBE": [4.8, 5.7, 6.4], "range": [1.5, 1.2, 1.0], "range_without_RPBE": [0.7, 0.5, 0.4]}}, "backward": {"rev-vdW-DF2_zero_point_change_to_the_top_eV": 0.01, "rev-vdW-DF2_prefactor_over_the_top_at_300_°C_per_s": "3.7e+13", "log10_rate_constant_per_s": {"rev-vdW-DF2": [7.5, 8.7, 9.5], "r²SCAN+rVV10": [5.8, 7.3, 8.3], "optB88-vdW": [8.0, 9.1, 9.9], "RPBE": [8.5, 9.5, 10.2], "range": [2.7, 2.2, 1.9], "range_without_RPBE": [2.2, 1.8, 1.6]}}, "from_the_gas": {"about": "Of an ideal gas that is trapped at every collision, and then either leaves or takes this step, on 15 sites a nm². It assumes a free way to where the path begins, which may be a ready hole in the layer, so the real chance may be orders of magnitude lower.", "collisions_per_site_and_s_at_10_Pa": [57000.0, 52000.0, 48000.0], "log10_chance_per_collision_if_the_way_in_is_free": {"rev-vdW-DF2": [-5.1, -4.4, -3.9], "r²SCAN+rVV10": [-4.6, -3.9, -3.5], "optB88-vdW": [-5.2, -4.5, -3.9], "RPBE": [-6.6, -5.6, -4.9], "range": [2.0, 1.7, 1.4], "range_without_RPBE": [0.6, 0.6, 0.4]}}}, "in_rev-vdW-DF2": {"apart": {"H2*": "it lies clear of the slab", "H*": "H to 1 Al and 2 Ni"}, "along_the_path": {"before": {"eV_against_the_top_on_the_structures_mesh": -0.25, "parting_H1–H2_Å": 0.75, "bonded": "it lies clear of the slab"}, "top": {"eV_against_the_top_on_the_structures_mesh": 0.0, "parting_H1–H2_Å": 0.77, "bonded": "no bond to the slab"}, "after": {"eV_against_the_top_on_the_structures_mesh": -0.11, "parting_H1–H2_Å": 0.86, "bonded": "H to 1 Ni (×2)"}}, "at_the_top": {"bonds_to_the_slab_Å": "none, and the nearest contact is 2.09 Å", "own_bonds_Å": {"H1–H2": 0.77}, "bader_charge_e": -0.02, "bader_charges_e": {"H1": -0.01, "H2": -0.01}, "work_function_eV": {"the_layer_alone": 4.64, "with_it": 4.52}, "wavenumbers_cm-1": "334i 264 280 459 481 3880", "to_the_nearest_spectators_Å": ["H2–H(l) 2.26", "H2–H(l) 2.44", "H1–H(l) 2.77"], "structure_Å": "H1 0.00 0.00 1.84; H2 0.47 -0.62 1.83; H(l) -1.27 -1.51 0.69; H(l) 2.34 0.75 1.05; H(l) -2.53 0.89 1.13"}}, "notes": ["The two faces' tops are bound in unlike ways, so their difference includes a change of path."], "run_times": ["a search for a fragment's layers with the learned potential PET-MAD (86 atoms): 990 s on 16 vCPUs (AMD EPYC).", "anneals by molecular dynamics, and relaxations with a learned potential, and not DFT (78 atoms): 117 s on one shared H100.", "relaxations with a learned potential, and not DFT (78 atoms): 1 s on one shared H100.", "rev-vdW-DF2 relaxation of a slab in our DFT code, 5 runs (78 atoms): 25 to 71 s each on 16 vCPUs (AMD EPYC, Intel Xeon).", "rev-vdW-DF2 single point on a slab in our DFT code, with a search for lower electronic states, 3 runs (78 to 80 atoms): 14 to 176 s each on 16 vCPUs (AMD EPYC).", "a search for a fragment's poses with the learned potential PET-MAD (66 atoms): 73 s on 16 vCPUs (AMD EPYC).", "a search for a step's saddles with the learned potential PET-MAD, 3 runs (66 to 80 atoms): 1,000 to 2,890 s each on 16 vCPUs (AMD EPYC, Intel Xeon).", "a search for a fragment's poses among spectators with the learned potential PET-MAD (80 atoms): 285 s on 16 vCPUs (AMD EPYC).", "rev-vdW-DF2 search for a saddle and its ends in our DFT code, with the learned potential PET-MAD choosing the steps, 2 runs (80 atoms): 280 to 810 s each on 16 vCPUs (AMD EPYC, Intel Xeon).", "r²SCAN+rVV10 single point on a slab in our DFT code, with a search for lower electronic states, 2 runs (78 to 80 atoms): 75 to 90 s each on 16 vCPUs (AMD EPYC).", "optB88-vdW single point on a slab in our DFT code, with a search for lower electronic states, 2 runs (78 to 80 atoms): 23 to 25 s each on 16 vCPUs (AMD EPYC).", "RPBE single point on a slab in our DFT code, with a search for lower electronic states, 2 runs (78 to 80 atoms): 20 to 93 s each on 16 vCPUs (AMD EPYC, Intel Xeon).", "rev-vdW-DF2 force constants of an adsorbate by finite differences in our DFT code (80 atoms): 131 s on 16 vCPUs (Intel Xeon)."]}